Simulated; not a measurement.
{"formula": "C17H11MnN5S2", "space_group": "C2/c", "property": "band gap", "method": {"name": "HSE06, without phonons or spin–orbit coupling", "program": "dft", "known_error": "In our tests on 44 magnetic insulators of 3d metals, HSE06 missed the measured gap, mostly an edge of absorption, by 0.7 eV on average, and was usually too wide."}, "notes": ["The least direct gap is taken within one spin.", "Excitations within a partly filled d shell can absorb light far below this gap.", "Coordinates of k are in the reciprocal axes of the conventional cell.", "The remaining notes are on the crystal's structure and ground state.", "r²SCAN+rVV10 can choose the wrong magnetic order, or give one to a crystal that really has none."], "caution": "The crystal's structure or ground state is in some doubt; see the notes after the results.", "values": {"band_gap_eV": 2.54, "gap_type": "between opposite spins", "valence_top_at": "zone-boundary point k = (0.5, 0.5, 0)", "conduction_bottom_at": "Γ", "least_direct_gap_eV": 2.8, "least_direct_gap_at": "Γ"}, "structure": {"cell": {"a": 13.15, "b": 9.478, "c": 14.428, "beta": 111.81}, "sites": [["Mn", "4e", 0, 0.1543, 0.25], ["C", "4e", 0, 0.6357, 0.25], ["C", "8f", 0.0462, 0.1442, 0.8363], ["C", "8f", 0.0469, 0.2911, 0.8392], ["C", "8f", 0.0934, 0.0535, 0.9252], ["C", "8f", 0.1213, 0.1758, 0.4836], ["C", "8f", 0.132, 0.3728, 0.1738], ["C", "8f", 0.1454, 0.1064, 0.0212], ["C", "8f", 0.1739, 0.1314, 0.5815], ["C", "8f", 0.1865, 0.0126, 0.1002], ["N", "4e", 0, 0.9257, 0.25], ["N", "8f", 0.0825, 0.0861, 0.4073], ["N", "8f", 0.1028, 0.2874, 0.2182], ["H", "4e", 0, 0.5214, 0.25], ["H", "8f", 0.0823, 0.3478, 0.9091], ["H", "8f", 0.1086, 0.2871, 0.4652], ["H", "8f", 0.1541, 0.219, 0.0343], ["H", "8f", 0.2042, 0.2082, 0.641], ["H", "8f", 0.2269, 0.0517, 0.1758], ["S", "8f", 0.174, 0.4883, 0.1144]], "relaxed_in": "r²SCAN+rVV10", "starting_structure": "a measured one from the Crystallography Open Database"}, "ground_state": {"method": "r²SCAN+rVV10", "program": "dft", "energy_above_hull_meV_per_atom": 212, "band_gap_eV": 1.06, "magnetic_order": "ferromagnetic", "kind_of_order_is_decided_in_this_method": false}, "notes_on_the_results": {"notes": ["The valence top is in the majority spin, and the conduction bottom in the other.", "The remaining notes are on the crystal's structure and ground state.", "Its volume ends 7% smaller than in the measured structure from which it began. The calculation leaves out thermal and zero-point expansion.", "The magnetic order is undecided, since the lowest states are too close to rank with confidence. The spins lie 7.8 Å or more apart and hardly couple, so they would be paramagnetic at all but the lowest temperatures.", "The gap depends on the order: in r²SCAN+rVV10 and on the same k-points, another state, with opposed spins and no net moment, has a gap that is 0.14 eV wider."]}, "run_times": {"this_property": ["HSE06 single point with band energies (72 atoms, 15 k-points, bands at 5 k-points, spin-polarised): 2.1 min on 32 vCPUs (Intel Xeon)."]}}